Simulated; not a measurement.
{"formula": "C11H11IN2O2", "space_group": "P-1", "property": "band gap", "method": {"name": "HSE06, without phonons or spin–orbit coupling, but for the values that name the coupling", "program": "dft", "known_error": ""}, "notes": ["HSE06's band edges were sought on its k-mesh, at points where the ground state's bands lie at or near their edges, and where its own levels pointed to a narrower gap. So a place that symmetry doesn't fix is usually taken from those bands, and is only rough.", "The change that spin–orbit coupling makes to the gap is from HSE06 made self-consistent with it.", "Coordinates of k are in the reciprocal axes of the conventional cell."], "values": {"band_gap_eV": 2.69, "gap_type": "indirect", "valence_top_at": "zone-boundary point k = (0.5, 0.5, 0.5)", "conduction_bottom_at": "zone-boundary point k = (0, 0, 0.5)", "least_direct_gap_eV": 2.74, "least_direct_gap_at": "near k = (0.07, 0.13, 0.33)", "band_gap_with_spin_orbit_eV": 2.67, "least_direct_gap_with_spin_orbit_eV": 2.72}, "structure": {"cell": {"a": 7.917, "b": 7.768, "c": 10.94, "alpha": 90, "beta": 77.79, "gamma": 57.87}, "sites": [["C", "2i", 0.1378, 0.0815, 0.1636], ["C", "2i", 0.1669, 0.9339, 0.2568], ["C", "2i", 0.2154, 0.7284, 0.219], ["C", "2i", 0.215, 0.4768, 0.0698], ["C", "2i", 0.2373, 0.6547, 0.0885], ["C", "2i", 0.2425, 0.323, 0.4714], ["C", "2i", 0.2557, 0.4901, 0.4992], ["C", "2i", 0.2651, 0.1882, 0.5588], ["C", "2i", 0.2927, 0.5209, 0.6138], ["C", "2i", 0.3023, 0.2191, 0.6732], ["C", "2i", 0.3173, 0.3845, 0.701], ["H", "2i", 0.0296, 0.0971, 0.11], ["H", "2i", 0.0832, 0.2287, 0.2151], ["H", "2i", 0.0999, 0.4816, 0.147], ["H", "2i", 0.2023, 0.7737, 0.4436], ["H", "2i", 0.1746, 0.4786, 0.9806], ["H", "2i", 0.2109, 0.3009, 0.3833], ["H", "2i", 0.2836, 0.027, 0.0948], ["H", "2i", 0.2511, 0.0612, 0.5372], ["H", "2i", 0.3028, 0.6513, 0.6351], ["H", "2i", 0.3476, 0.4096, 0.7892], ["H", "2i", 0.3621, 0.3335, 0.0658], ["O", "2i", 0.143, 0.9892, 0.3691], ["O", "2i", 0.2738, 0.7331, -0.0022], ["N", "2i", 0.2302, 0.6323, 0.4153], ["N", "2i", 0.2356, 0.5937, 0.299], ["I", "2i", 0.3251, 0.0158, 0.8045]], "relaxed_in": "r²SCAN+rVV10", "starting_structure": "a measured one from the Crystallography Open Database"}, "ground_state": {"method": "r²SCAN+rVV10", "program": "dft", "energy_above_hull_meV_per_atom": 292, "band_gap_eV": 2.01, "band_gap_with_spin_orbit_eV": 1.99, "magnetic_order": "none"}, "notes_on_the_results": {"notes": ["The remaining notes are on the crystal's structure and ground state.", "Its volume ends 10% smaller than in the measured structure from which it began. The calculation leaves out thermal and zero-point expansion."]}, "run_times": {"this_property": ["HSE06 single point with band energies (54 atoms, 18 k-points, bands at 7 k-points): 71 s on 32 vCPUs (Intel Xeon).", "HSE06 single point with band energies (54 atoms, 12 k-points, bands at 3 k-points): 21 s on 16 vCPUs (AMD EPYC).", "HSE06+SOC single point with band energies (54 atoms, 12 k-points, bands at 3 k-points): 2.0 min on 32 vCPUs (AMD EPYC).", "Together these used 1.8 vCPU-hours."]}}